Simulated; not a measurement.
{"formula": "Sr2AgF6", "space_group": "Cmce", "property": "electric field gradients and quadrupole couplings", "method": {"name": "r²SCAN", "program": "dft", "known_error": "In our tests on 74 crystals, none a known magnet or with a U, 83 quadrupole couplings lay typically 10% from the measured ones, but small ones can be far off, and in four salts with nearly degenerate d orbitals Fe's Mössbauer splittings were mostly 1.6 to 3 times too large."}, "notes": ["The gradients are for atoms at rest. Vzz is the tensor's principal value of largest size. A coupling is the size of eQVzz/h, for the isotope's tabulated quadrupole moment Q (Stone, IAEA, INDC(NDS)-0833, 2021). A site's number counts its element's sites in the structure's order.", "The gradients are those of the magnetic state, whose order, uneven filling of the orbitals or slight distortion can give a site a gradient or an asymmetry that the structure's symmetry forbids. Where it makes a site's atoms differ, the largest is given. An NQR line leaves out the hyperfine field of that order, which would split it.", "The remaining notes are on the crystal's structure and ground state.", "r²SCAN can choose the wrong magnetic order, or give one to a crystal that really has none."], "caution": "Some of these results are doubtful; see the notes after them.", "structure": {"cell": {"a": 16.994, "b": 5.766, "c": 5.763}, "sites": [["Ag", "4a", 0, 0, 0], ["Sr", "8d", 0.3349, 0, 0], ["F", "8e", 0.25, 0.2439, 0.25], ["F", "16g", 0.0849, 0.1859, 0.8136]], "relaxed_in": "r²SCAN", "starting_structure": "a guess, made by putting other elements into another crystal's structure, and relaxing or resizing it with learned potentials"}, "values": {"sites": {"Ag": {"Vzz_1e21_V_per_m2": -9.29, "asymmetry": 0.18}, "Sr": {"Vzz_1e21_V_per_m2": -1.12, "asymmetry": 0.86, "Vzz_axis": "at 36° to its shortest bond (to F)", "isotope": "87Sr", "quadrupole_coupling_size_MHz": 8.23, "highest_NQR_line_MHz": 1.28}, "F1": {"Vzz_1e21_V_per_m2": 0.59, "asymmetry": 0.52}, "F2": {"Vzz_1e21_V_per_m2": 9.51, "asymmetry": 0.12}}}, "ground_state": {"method": "r²SCAN", "program": "dft", "energy_above_hull_meV_per_atom": 3, "magnetic_order": "ferromagnetic", "kind_of_order_is_decided_in_this_method": false}, "notes_on_the_results": {"notes": ["Where the asymmetry is near 1, Vzz's sign and axis say little.", "The remaining notes are on the crystal's structure and ground state.", "The magnetic order is undecided, since the lowest states are too close to rank with confidence.", "Without a U, the gap in r²SCAN of a compound with moments on an open d shell can be several times too narrow."]}, "run_times": {"this_property": ["r²SCAN single point with electric field gradients (18 atoms, 160 k-points, spin-polarised): 19 s on 16 vCPUs (AMD EPYC)."]}}